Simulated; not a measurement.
{"formula": "Na14Mg2O9", "space_group": "P-3", "property": "relaxed structure and formation energy", "method": {"name": "r²SCAN", "program": "dft", "known_error": "On oxides and halides in our tests, it missed measured formation enthalpies by 0.07 eV per atom and volumes by 1% on average. Its competing phases and elements may have used any of our builds. Put on one zero, their energies agreed within 0.13 meV per atom in nine of ten, but about one magnetic run in fifty ended in another state."}, "notes": ["A learned potential took the relaxation's first steps, and DFT finished it. No distortion of lower symmetry was looked for, except any that an order of spins or orbitals brings, so the crystal may be unstable against one.", "The hull is built from a list of measured and predicted phases of these elements, in the same method. Most of those were relaxed by a learned potential and then loosely by DFT, which in a few left the potential's cell as it was.", "A label such as Na1 counts that element's sites, in the structure's order.", "The formation energy is relative to bcc Na, hcp Mg and O₂ molecules.", "Our list of phases has no other structure of this formula, so none was compared.", "The gap in r²SCAN is typically 20 to 30% too narrow, by our tests."], "values": {"formation_energy_eV_per_atom": -1.612, "energy_above_hull_meV_per_atom": 3, "cohesive_energy_eV_per_atom": 3.37, "band_gap_eV": 2.55, "gap_is_direct": false, "least_direct_gap_eV": 2.57, "density_g_per_cm3": 2.47, "volume_Å3_per_atom": 13.83, "magnetic_order": "none", "dimensions_of_bonding": 3, "is_polar": false, "nearest_neighbours_Å": {"Mg–O": 2.0, "Na–O": 2.32}, "neighbours": {"Na1, Na2 and Na3": "4 O at 2.32 to 2.41 Å [NaO₄, with angles of 87 to 135°]", "Mg": "4 O (1 at 2.00 and 3 at 2.01 Å) [MgO₄ tetrahedron]", "O1": "8 Na (2 at 2.33 and 6 at 2.40 Å)", "O2 and O3": "1 Mg at 2.00 to 2.01 Å and 6 Na at 2.32 to 2.41 Å"}, "shortest_distances_of_other_pairs_Å": {"Na–Na": 2.7, "Na–Mg": 2.85}, "lowest_mixture_of_other_formulas": [{"formula": "Na2O", "space_group": "Fm-3m", "share_of_atoms": 0.84, "formation_energy_eV_per_atom": -1.356, "structure_is_from": "the Materials Project"}, {"formula": "MgO", "space_group": "Fm-3m", "share_of_atoms": 0.16, "formation_energy_eV_per_atom": -2.973, "structure_is_from": "the Materials Project"}], "energy_above_that_mixture_meV_per_atom": 3}, "structure": {"cell": {"a": 6.566, "c": 9.259}, "sites": [["Na", "2c", 0, 0, 0.2517], ["Na", "6g", 0.0412, 0.3614, 0.0908], ["Na", "6g", 0.0696, 0.6927, 0.4088], ["Mg", "2d", "1/3", "2/3", 0.7377], ["O", "1a", 0, 0, 0], ["O", "2d", "1/3", "2/3", 0.9542], ["O", "6g", 0.0607, 0.6954, 0.6642]], "relaxed_in": "r²SCAN", "before_relaxation": {"source": "a calculated one from the Alexandria database", "space_group": "P-3", "cell": {"a": 6.668, "c": 9.395}, "sites": [["Na", "2c", 0, 0, 0.2535], ["Na", "6g", 0.0421, 0.3637, 0.0925], ["Na", "6g", 0.0704, 0.6925, 0.4088], ["Mg", "2d", "1/3", "2/3", 0.7364], ["O", "1a", 0, 0, 0], ["O", "2d", "1/3", "2/3", 0.954], ["O", "6g", 0.0607, 0.6952, 0.6647]]}}, "notes_on_the_results": {"notes": ["Through its 4 O, Na1 shares edges with 6 Na, and corners with 10 Na (Na–O–Na 110 to 180°) and 3 Mg. Through its 4 O, Na2 shares edges with 4 Na and 1 Mg, and corners with 14 Na (Na–O–Na 93 to 180°) and 1 Mg. Through its 4 O, Na3 shares edges with 4 Na and 1 Mg, and corners with 12 Na (Na–O–Na 85 to 167°) and 2 Mg. Through its 4 O, Mg shares edges with 6 Na, and corners with 12 Na.", "No moments survive from a start with parallel spins.", "The band gap is indirect, from A to Γ. The least direct gap lies at Γ."]}, "run_times": {"relaxation_and_ground_state": ["The learned potential PET-MAD, first guess at the structure, which DFT may not use (25 atoms): 23 s on 4 vCPUs (AMD EPYC).", "r²SCAN single point (25 atoms, 24 k-points, spin-polarised): 14 s on 4 vCPUs (Intel Xeon).", "r²SCAN single point (25 atoms, 150 k-points): 5 s on 16 vCPUs (AMD EPYC).", "r²SCAN relaxation (25 atoms, 24 k-points, 4 steps): 4 s on 16 vCPUs (Intel Xeon).", "r²SCAN single point with band energies (25 atoms, 24 k-points, bands at 38 k-points): 5 s on 16 vCPUs (AMD EPYC).", "r²SCAN single point with band energies (25 atoms, 24 k-points, bands at 6 k-points): 10 s on 4 vCPUs (Intel Xeon).", "Together these used 6.9 vCPU-minutes."]}}